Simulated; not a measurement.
{"material": "amorphous Mg₀.₈Ta₀.₂O₁.₃ on SiGe₃", "family": "amorphous insulators on silicon, germanium and other cubic channels", "design": {"channel": "SiGe3", "host": "Mg", "guest": "Ta", "share": 0.2, "nitrogen": 0}, "what": "one cell of amorphous Mg₀.₈Ta₀.₂O₁.₃", "formula": "Mg40Ta10O65", "method": "Quenched from the melt with the learned potential PET-MAD, which also gave the vibrations, and relaxed with its cell in r²SCAN (our DFT code). The gap with vibrations is from one snapshot, so its difference from the gap at rest is noisy. A gap is at Γ. It passes over one filled level for every 20 anions, and up to as many empty ones that are spread over fewer than ten atoms. The optical permittivity is from r²SCAN in VASP.", "check_against_measurements": {"summary": "This method failed its check, against internal photoemission from one group on 12 channels and photoemission from seven groups on silicon. Between channels, a change in the insulator's conduction edge over the channel's valence edge was 0.68 eV off (root mean square), where 0.5 was allowed and predicting no change gives 0.70. A change of insulator was 0.69 eV off for electrons, against 0.64, and 0.87 for holes, against 0.92. Without silica, both were about twice as far off as predicting no change. Against internal photoemission, the conduction edges of insulators other than silica lay 0.5 eV too low on silicon, on average, and 0.5 eV too high on germanium. Barriers for holes were 0.7 eV too high on average, and Al₂O₃'s and HfO₂'s on silicon 0.9 to 2.3 eV too high. Nine of the alloy channels weren't compared, SiGe among them. The channel's gap, which the barrier for electrons subtracts, is unchecked, as are the density, the permittivity and the bonds.", "properties": {}}, "caveats": ["By our own rule, a cell is partly crystallised if its cations' strongest Bragg peak is over half a perfect crystal's. Glassy ones have 0.15 to 0.4 of it, and some lie between.", "The hybrid's gaps of these glasses can miss those of real films by about 2 eV either way. Silica's is 9.9 eV against a measured 8.9 (Afanas'ev and Stesmans, 2000)."], "quench_ps": 15.0, "partly_crystallised": false, "density_g_cm3": 4.603, "optical_permittivity_zz": 3.156, "gap_ev": {"r2scan": 4.093, "hse06": 5.106, "dielectric_dependent_pbe0": 6.48, "dielectric_dependent_pbe0_with_vibrations": 6.202}, "cations": {"Mg": {"anions_around": 4.8, "median_bond_angstrom": 2.028}, "Ta": {"anions_around": 5.4, "median_bond_angstrom": 1.959}}, "largest_force_left_ev_angstrom": 0.027, "structure_from_learned_potential": {"lattice_angstrom": [[11.124, 0.0, 0.0], [0.0, 11.124, 0.0], [0.0, 0.0, 11.124]], "sites_fractional": [["O", 0.4152, 0.2372, 0.2962], ["O", 0.3096, 0.5373, 0.2352], ["Ta", 0.6778, 0.6181, 0.2191], ["O", 0.5276, 0.4716, 0.8671], ["Mg", 0.4931, 0.0205, 0.5673], ["Mg", 0.2733, 0.4464, 0.6198], ["Mg", 0.1752, 0.7417, 0.5638], ["Mg", 0.4993, 0.267, 0.4633], ["O", 0.7598, 0.2864, 0.1822], ["Ta", 0.8671, 0.3751, 0.7817], ["O", 0.7715, 0.6251, 0.075], ["Mg", 0.4641, 0.1747, 0.03], ["Ta", 0.3696, 0.4198, 0.9245], ["O", 0.3018, 0.12, 0.0402], ["Mg", 0.9533, 0.7017, 0.717], ["Mg", 0.2058, 0.1913, 0.1744], ["Mg", 0.6882, 0.7654, 0.4861], ["O", 0.5699, 0.0858, 0.3958], ["O", 0.8036, 0.788, 0.6291], ["Mg", 0.7685, 0.7747, 0.9642], ["O", 0.8755, 0.0789, 0.1894], ["Mg", 0.1907, 0.0088, 0.4345], ["O", 0.9081, 0.8016, 0.8643], ["Mg", 0.3349, 0.1598, 0.7123], ["O", 0.7123, 0.0769, 0.6354], ["O", 0.9165, 0.2889, 0.6418], ["Mg", 0.8198, 0.8856, 0.2251], ["Ta", 0.4234, 0.0618, 0.2893], ["O", 0.4629, 0.659, 0.41], ["O", 0.9573, 0.388, 0.4149], ["O", 0.0489, 0.5891, 0.9949], ["O", 0.1329, 0.7545, 0.7669], ["O", 0.4038, 0.4353, 0.4678], ["Mg", 0.6022, 0.1566, 0.7495], ["O", 0.365, 0.0015, 0.448], ["O", 0.3078, 0.6282, 0.5937], ["O", 0.0758, 0.1487, 0.4354], ["O", 0.864, 0.5423, 0.7515], ["O", 0.4371, 0.0033, 0.746], ["Mg", 0.7165, 0.0311, 0.4724], ["Mg", 0.6389, 0.3469, 0.9257], ["Mg", 0.5262, 0.6307, 0.9395], ["Ta", 0.1081, 0.7839, 0.2554], ["Mg", 0.5616, 0.8686, 0.1327], ["O", 0.82, 0.3725, 0.9572], ["O", 0.6382, 0.73, 0.8538], ["O", 0.0084, 0.6908, 0.5413], ["O", 0.1232, 0.9309, 0.9374], ["Mg", 0.4354, 0.3964, 0.2229], ["O", 0.725, 0.8991, 0.0786], ["Mg", 0.7895, 0.3643, 0.3468], ["Mg", 0.2776, 0.9477, 0.0524], ["Mg", 0.937, 0.8509, 0.5157], ["O", 0.6653, 0.9585, 0.8405], ["O", 0.7115, 0.3163, 0.7497], ["O", 0.5429, 0.8543, 0.5364], ["O", 0.6812, 0.768, 0.297], ["O", 0.1702, 0.1037, 0.7729], ["Mg", 0.6999, 0.0523, 0.9888], ["Mg", 0.4181, 0.8307, 0.4037], ["O", 0.2425, 0.7434, 0.3862], ["Mg", 0.0682, 0.224, 0.6926], ["O", 0.9857, 0.8445, 0.1433], ["Mg", 0.0507, 0.7621, 0.9666], ["O", 0.2488, 0.0464, 0.2608], ["O", 0.0311, 0.3262, 0.8383], ["O", 0.6275, 0.6166, 0.577], ["O", 0.4766, 0.1925, 0.6183], ["Mg", 0.9001, 0.5153, 0.0477], ["O", 0.0596, 0.8988, 0.3767], ["O", 0.8017, 0.1732, 0.4069], ["O", 0.4285, 0.7471, 0.7667], ["Mg", 0.1172, 0.4641, 0.9017], ["Mg", 0.4752, 0.6984, 0.6028], ["O", 0.5545, 0.0764, 0.1567], ["O", 0.1667, 0.492, 0.4639], ["Mg", 0.5799, 0.5042, 0.4558], ["O", 0.0617, 0.1675, 0.0723], ["O", 0.5397, 0.6839, 0.1121], ["O", 0.2207, 0.3828, 0.0222], ["Ta", 0.8955, 0.2406, 0.0849], ["Mg", 0.9695, 0.5678, 0.4138], ["Mg", 0.6903, 0.1458, 0.2618], ["Mg", 0.1362, 0.4696, 0.1623], ["Mg", 0.7171, 0.6504, 0.7167], ["Mg", 0.9821, 0.0065, 0.043], ["Mg", 0.1849, 0.2063, 0.9353], ["O", 0.1943, 0.2904, 0.5886], ["O", 0.1961, 0.9173, 0.6062], ["O", 0.4443, 0.8902, 0.9849], ["Ta", 0.1073, 0.318, 0.4323], ["Mg", 0.7993, 0.9396, 0.729], ["O", 0.5766, 0.4911, 0.2689], ["O", 0.3448, 0.272, 0.8449], ["Mg", 0.3616, 0.6752, 0.1261], ["O", 0.5968, 0.1793, 0.9228], ["O", 0.3492, 0.6006, 0.9648], ["O", 0.433, 0.8907, 0.2427], ["O", 0.8004, 0.5544, 0.3271], ["O", 0.8266, 0.922, 0.4012], ["Mg", 0.7595, 0.245, 0.5687], ["Ta", 0.5129, 0.8804, 0.8329], ["O", 0.9699, 0.9672, 0.6765], ["O", 0.0575, 0.6262, 0.2664], ["O", 0.4636, 0.353, 0.0568], ["Mg", 0.9356, 0.0712, 0.3583], ["O", 0.251, 0.4841, 0.7898], ["O", 0.2248, 0.7912, 0.1312], ["Mg", 0.2835, 0.6565, 0.7945], ["Ta", 0.3155, 0.5738, 0.4054], ["Ta", 0.114, 0.937, 0.7541], ["O", 0.6564, 0.35, 0.4675], ["O", 0.1764, 0.3286, 0.281], ["O", 0.9789, 0.3849, 0.132], ["O", 0.8599, 0.1244, 0.9589]]}, "structure_after_r2scan": {"lattice_angstrom": [[11.32, 0.122, -0.224], [0.122, 11.069, 0.008], [-0.224, 0.008, 11.008]], "sites_fractional": [["O", 0.4329, 0.24, 0.3043], ["O", 0.3098, 0.5388, 0.2379], ["Ta", 0.6753, 0.6211, 0.2217], ["O", 0.5213, 0.4681, 0.8736], ["Mg", 0.5007, 0.0187, 0.5708], ["Mg", 0.2763, 0.4469, 0.6251], ["Mg", 0.1709, 0.7377, 0.5614], ["Mg", 0.4924, 0.2715, 0.4767], ["O", 0.759, 0.277, 0.1781], ["Ta", 0.8702, 0.3726, 0.7771], ["O", 0.7721, 0.6278, 0.0813], ["Mg", 0.4605, 0.1714, 0.0237], ["Ta", 0.3671, 0.419, 0.9304], ["O", 0.3012, 0.116, 0.0364], ["Mg", 0.9523, 0.701, 0.71], ["Mg", 0.2047, 0.1978, 0.1603], ["Mg", 0.6706, 0.7539, 0.4967], ["O", 0.5671, 0.0741, 0.4056], ["O", 0.8004, 0.7848, 0.6206], ["Mg", 0.766, 0.7747, 0.9708], ["O", 0.9139, 0.0838, 0.1876], ["Mg", 0.1918, 0.0098, 0.4343], ["O", 0.8948, 0.795, 0.8601], ["Mg", 0.3349, 0.1616, 0.7073], ["O", 0.7148, 0.0709, 0.6304], ["O", 0.9109, 0.2854, 0.6348], ["Mg", 0.8443, 0.9131, 0.212], ["Ta", 0.4192, 0.0614, 0.294], ["O", 0.4601, 0.657, 0.4192], ["O", 0.9677, 0.3867, 0.4126], ["O", 0.0456, 0.5858, 0.999], ["O", 0.1266, 0.7518, 0.7649], ["O", 0.4064, 0.4354, 0.4764], ["Mg", 0.6142, 0.1529, 0.752], ["O", 0.3648, 0.0024, 0.4546], ["O", 0.3071, 0.6283, 0.5999], ["O", 0.0775, 0.1521, 0.449], ["O", 0.8689, 0.5402, 0.7462], ["O", 0.4225, 0.9971, 0.7426], ["Mg", 0.7239, 0.0289, 0.4628], ["Mg", 0.6461, 0.3475, 0.9157], ["Mg", 0.5186, 0.6356, 0.9323], ["Ta", 0.1116, 0.784, 0.2494], ["Mg", 0.5646, 0.8775, 0.1428], ["O", 0.8254, 0.3743, 0.9524], ["O", 0.6387, 0.731, 0.8539], ["O", 0.0075, 0.6897, 0.5355], ["O", 0.1251, 0.9269, 0.93], ["Mg", 0.4333, 0.399, 0.2289], ["O", 0.7247, 0.9036, 0.0841], ["Mg", 0.7997, 0.3605, 0.3462], ["Mg", 0.282, 0.9433, 0.0411], ["Mg", 0.9307, 0.8468, 0.508], ["O", 0.6594, 0.9639, 0.8353], ["O", 0.7147, 0.3124, 0.7454], ["O", 0.5333, 0.8439, 0.5605], ["O", 0.6682, 0.7615, 0.3137], ["O", 0.1681, 0.1037, 0.7643], ["Mg", 0.6997, 0.0547, 0.99], ["Mg", 0.4144, 0.83, 0.4145], ["O", 0.2426, 0.7427, 0.3881], ["Mg", 0.0681, 0.2242, 0.6755], ["O", 0.9926, 0.8464, 0.1281], ["Mg", 0.0424, 0.7603, 0.9603], ["O", 0.2487, 0.063, 0.2669], ["O", 0.0343, 0.3266, 0.8278], ["O", 0.6253, 0.6046, 0.5889], ["O", 0.4821, 0.1903, 0.628], ["Mg", 0.8987, 0.5157, 0.0518], ["O", 0.0652, 0.8997, 0.3673], ["O", 0.7982, 0.1764, 0.4027], ["O", 0.4265, 0.737, 0.7846], ["Mg", 0.1139, 0.4658, 0.8978], ["Mg", 0.4734, 0.6859, 0.6187], ["O", 0.5454, 0.078, 0.1634], ["O", 0.1723, 0.4917, 0.4658], ["Mg", 0.5794, 0.5016, 0.4554], ["O", 0.0662, 0.1758, 0.0507], ["O", 0.5416, 0.6908, 0.1086], ["O", 0.217, 0.3813, 0.0217], ["Ta", 0.8978, 0.237, 0.0875], ["Mg", 0.9677, 0.5683, 0.4069], ["Mg", 0.647, 0.1862, 0.2812], ["Mg", 0.1333, 0.4729, 0.1573], ["Mg", 0.7238, 0.6523, 0.7227], ["Mg", 0.9985, 0.0133, 0.0326], ["Mg", 0.1857, 0.2101, 0.9236], ["O", 0.2055, 0.2894, 0.5904], ["O", 0.1943, 0.9115, 0.6009], ["O", 0.451, 0.8986, 0.983], ["Ta", 0.118, 0.3201, 0.4294], ["Mg", 0.7987, 0.9311, 0.7312], ["O", 0.5731, 0.4975, 0.2667], ["O", 0.3427, 0.2715, 0.8452], ["Mg", 0.3684, 0.6761, 0.1322], ["O", 0.5959, 0.1837, 0.925], ["O", 0.3471, 0.5981, 0.9718], ["O", 0.4323, 0.8907, 0.2488], ["O", 0.7999, 0.5471, 0.3293], ["O", 0.8378, 0.9312, 0.3871], ["Mg", 0.754, 0.2407, 0.5675], ["Ta", 0.5113, 0.8811, 0.8297], ["O", 0.9681, 0.9572, 0.6727], ["O", 0.0578, 0.6274, 0.2634], ["O", 0.4525, 0.3471, 0.066], ["Mg", 0.938, 0.0829, 0.3639], ["O", 0.2451, 0.4861, 0.7922], ["O", 0.2305, 0.7937, 0.133], ["Mg", 0.278, 0.6572, 0.799], ["Ta", 0.3156, 0.5744, 0.4093], ["Ta", 0.1162, 0.9371, 0.746], ["O", 0.6497, 0.3405, 0.4519], ["O", 0.1827, 0.3277, 0.2785], ["O", 0.9758, 0.3822, 0.1416], ["O", 0.8558, 0.1227, 0.9581]]}, "run_times": ["r²SCAN and HSE06 on the channel's crystal in our DFT code (8 atoms): 227 s on 16 vCPUs (AMD EPYC).", "melt, quench and vibrations of the glass with PET-MAD, 6 runs (115 atoms): 1,229 to 3,295 s each on 4 vCPUs (AMD EPYC, Intel Xeon).", "r²SCAN relaxation of the glass in our DFT code, 6 runs (115 atoms): 214 to 335 s each on 16 vCPUs (AMD EPYC, Intel Xeon).", "levels of the glass in our DFT code, once with HSE06 and twice with dielectric-dependent PBE0, 6 runs (115 atoms): 270 to 458 s each on 16 vCPUs (AMD EPYC, Intel Xeon).", "melt and quench of the insulator on the channel with PET-MAD, 10 runs (242 atoms): 1,206 to 2,637 s each on 16 vCPUs (AMD EPYC).", "r²SCAN relaxation of the stack in our DFT code, 10 runs (242 atoms): 223 to 637 s each on 16 vCPUs (AMD EPYC, Intel Xeon)."]}